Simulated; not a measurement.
{"formula": "Ba3Sr2Mg3", "space_group": "Immm", "property": "magnetic ground state among collinear orders", "method": {"name": "r²SCAN", "program": "dft", "known_error": "On metals with no moment on V to Ni or in an f shell in our tests, it told rightly whether a magnet has a net moment or is an antiferromagnet in 4 of 7, gave moments to 7 of 18 that have no magnetic order, and made weak magnets' moments several times too large. Its competing phases and elements may have used any of our builds. Put on one zero, their energies agreed within 0.13 meV per atom in nine of ten, but about one magnetic run in fifty ended in another state."}, "notes": ["The moments are spins alone, and a site's is that within a sphere whose radius is about 0.4 of its atom's shortest bond.", "A label such as Mg1 counts that element's sites, in the structure's order.", "The polarisation is averaged over about 0.1 eV."], "caution": "Some of these results are doubtful; see the notes after them.", "values": {"magnetic_order": "ferrimagnetic", "kind_of_order_is_decided_in_this_method": true, "net_moment_μB_per_formula_unit": 0.16, "magnetisation_T": 0.005, "site_moments_μB": {"Sr": 0.05, "Mg1": 0.12, "Mg2": -0.06}, "spin_polarisation_at_fermi_level_percent": 13, "list_of_orders": [{"order": "parallel spins", "energy_meV_per_magnetic_atom": 0}, {"order": "no moments", "energy_meV_per_magnetic_atom": 36}]}, "structure": {"cell": {"a": 4.369, "b": 6.423, "c": 26.222}, "sites": [["Ba", "2a", 0, 0, 0], ["Ba", "4j", 0.5, 0, 0.3814], ["Sr", "4i", 0, 0, 0.2277], ["Mg", "2c", 0.5, 0.5, 0], ["Mg", "4j", 0.5, 0, 0.1174]], "relaxed_in": "r²SCAN", "starting_structure": "a calculated one from the Alexandria database"}, "ground_state": {"method": "r²SCAN", "program": "dft", "energy_above_hull_meV_per_atom": 42}, "notes_on_the_results": {"notes": ["By their coarse meshes of k-points, the list's energies can be several meV off.", "Spins are parallel out to 4.37 Å, and opposed in all of the Mg1–Mg2 pairs at 4.45 Å and in none of the Mg2–Mg2 pairs at 6.15 Å. DFT often gives a metal weak moments that the real one lacks, so this one's may not be real.", "This is the lowest state found from six collinear starts. The list's distances and energies, per Mg, are from rougher runs with fewer k-points, on the structure relaxed from parallel spins. With the two compared states relaxed and with the full k-points, the best other state whose large spins aren't parallel lies 31 meV per Mg higher."]}}